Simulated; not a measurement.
{"formula": "Ca2Au5Ge2", "space_group": "P4/mmm", "property": "optical response and colour of a metal", "method": {"name": "r²SCAN", "program": "dft", "known_error": "In our tests on 21 metals, its reflectance near 633 nm missed the measured one by 4 percentage points in the median, but by 19 to 28 in copper, TiN and AuAl₂, and in an earlier test by 38 in VN."}, "notes": ["The spectrum is that of independent particles, without local fields or spin–orbit coupling. The free electrons' damping isn't calculated, but taken as 0.1 eV. The transitions between bands are smeared by 0.1 eV, and their lifetimes, which would smooth peaks and dips, are left out.", "A reflectance is a flat surface's at normal incidence, and the colour is that of its mirror reflection in daylight. They and ε are means over polarisations. The film is free-standing and has that mean ε, and the sunlight is AM1.5G. The sphere is far smaller than the wavelength, and a value for a range is a mean over photon energy. The dip is the lowest clear local minimum from 390 to 750 nm, and its place is only rough.", "r²SCAN puts the filled d bands of Au too high, so any transitions from them begin too low, in a true metal by some tenths of an eV.", "The lowest plasmon is taken as the first energy at which ε₁ rises through zero with an ε₂ under 2, or under 5 if that zero is sharp. The strongest peak of energy loss can lie far higher. Over 8 eV ε₁ often grazes zero, so the plasmon can be many eV wide, and another zero could have counted. Its energy hasn't been tested against measurement."], "values": {"unscreened_plasma_energy_of_free_electrons_eV": 5.61, "least_unscreened_plasma_energy_over_polarisations_eV": 5.48, "polarisation_of_plasmon_and_onset": "none, as they are those of the mean ε", "lowest_plasmon_eV": 11.99, "interband_onset_eV": null, "reflectance_percent": {"450 nm": 63, "550 nm": 58, "633 nm": 58, "650 nm": 60}, "permittivity_at_633_nm": {"ε1": -6.4, "ε2": 14}, "dip_in_reflectance": {"wavelength_nm": 600, "reflectance_percent": 56}, "interband_ε2": {"0.5 eV": 41, "0.75 eV": 56, "1 eV": 36, "1.25 eV": 28, "1.5 eV": 20, "2 eV": 14, "3 eV": 8.9, "5 eV": 5.1}, "plasmonic_quality_−ε1/ε2_at_633_nm": 0.44, "colour_CIELAB": {"L*": 80, "a*": 1, "b*": -4, "C*": 4}, "sunlight_absorbed_by_an_opaque_piece_percent": 33, "daylight_through_a_10_nm_film_percent": 27, "width_of_hyperbolic_range_eV": 0.0, "absorption_of_a_small_sphere_in_water_um2_per_um3": {"400 to 700 nm": 18, "700 to 1350 nm": 5.0}, "mean_interband_ε2_from_800_to_2500_nm": 37}, "structure": {"cell": {"a": 4.482, "c": 9.091}, "sites": [["Ca", "1a", 0, 0, 0], ["Ca", "1b", 0, 0, 0.5], ["Au", "1c", 0.5, 0.5, 0], ["Au", "4i", 0, 0.5, 0.225], ["Ge", "2h", 0.5, 0.5, 0.3617]], "relaxed_in": "r²SCAN", "starting_structure": "a calculated one from the Alexandria database"}, "ground_state": {"method": "r²SCAN", "program": "dft", "energy_above_hull_meV_per_atom": 79, "magnetic_order": "none"}, "notes_on_the_results": {"notes": ["The free electrons' plasma energy is 5.61 eV (5.7 across c and 5.5 along c). With the transitions between bands, the lowest plasmon lies at 11.99 eV, where the mean ε₁ rises through zero and ε₂, with the free electrons' part, is 1.4.", "Up to 8 eV, the mean ε₂ of the transitions between bands has a local peak of 57 at 0.7 eV. It is already over 1 at 0.3 eV, the lowest energy that is looked at, so no onset is given. A clear window, in which it stays under 1 just above the plasmon, is looked for only where the plasmon lies under 5 eV.", "At 633 nm, by axis, ε is −2.6 + 14i across c and −14 + 16i along c. Depending on the polarisation, it reflects 52% across c and 70% along c, a contrast of 19 points by the unrounded values.", "The absorption of a small sphere of it in water has no strong, clear peak between 0.5 and 5 eV, but rises to 80 μm² per μm³ by 5 eV. The sphere's plasmon needs ε₁ near −3.5 and a small ε₂.", "From 5.42 eV to 6.10 eV, ε₁ is negative for one polarisation and positive for another. But to count as hyperbolic it has to be larger in size than ε₂ in both, and no such range is 0.05 eV wide. Within that stretch it comes nearest at 5.72 eV, where ε is −0.58 + 4.5i across c and 0.54 + 4.2i along c."]}, "run_times": {"this_property": ["r²SCAN single point with independent-particle optics (9 atoms, 384 k-points, 192-point k-mesh for the optics, 137 bands, k·p interpolation between the k-points): 44 s on 4 vCPUs (AMD EPYC)."]}}